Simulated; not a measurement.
{"case": "Cl as an interstitial at the interface of MoSi₂(001) on Si(110)", "method": "The results below are calculated by density functional theory, and not measured. Each follows the name of its functional. The learned potential PET-MAD relaxed 275 starting structures. From its lowest, the roomiest holes and displacements of the best, r²SCAN in our DFT code (PAW, 500 eV, Gaussian smearing of 0.1 eV) relaxed 28 to 0.02 eV/Å on a shifted 3×3 k-mesh, and gave the listed sites' values on 6×5. The slab has a dipole correction. Its two ends are held, at the distance that PET-MAD's relaxation or else the clean cell gave, unless r²SCAN's stress across it was over 0.3 GPa and so reset that. HSE06, also in our DFT code, ran on the whole cell at r²SCAN's structures. Its value is its difference from r²SCAN on 4×3, added to r²SCAN's. Taking that on 3×3 instead moves the energies and shifts that are given by up to 0.05 eV. For 4 of HSE06's sites our DFT code warned that a state with a gap or unpaired electrons might lie lower, which wasn't pursued. Band edges are the bulk crystal's in the same functional, placed in the cell by the potential at its atoms. For the lower density, only each region's lowest site, and any undistorted rival of a distorted one, were relaxed again by r²SCAN in a wider cell, with spin where they had it and values on 3×3. The meshes leave a change of under about 0.03 eV between the densities unresolved. A site has spin only where a moment is given. Nothing has spin–orbit coupling.", "check_against_measurements": "This method failed its check against measurements: r²SCAN missed 14 segregation and partition energies at silicides and germanides by 0.46 eV (root mean square), against 0.28 eV for guessing zero, though nearly all of those rest on one study each and about half weren't at equilibrium. Its shifts at the lowest site missed 22 measured changes in the effective barrier, mostly at unknown densities of dopant, by 0.26 eV, against 0.29 eV for guessing no change, and had the right sign for only 11 of the 15 that were 0.1 eV or more. No measurement tested the segregation energy from the semiconductor's interior, which site is lowest, the barriers themselves, or any value in HSE06 or at the lower density.", "numerical_checks": "In 24 cases at contacts, r²SCAN single points in VASP came within 0.08 eV of our DFT code's for one segregation energy each and any shift, and a finer k-mesh moved those by up to 0.04 eV. A longer search found no lower site for that energy but for a form of Se in Si that only a dense sheet can take. A slab thinner by a fifth moved four dopants' energies at one contact by up to 0.07 eV from the semiconductor's interior and 0.13 eV from the metal's.", "limits": "This is one ordered interface at 0 K, with one dopant atom in each cell. It has no steps, dislocations, vacancies, clusters or second phases, which can dominate a real sample, and nothing tests whether so much of the dopant would dissolve.", "interface": "Calculated figures here are r²SCAN's, unless another method is named. MoSi₂ (C11b, space group I4/mmm, with a = 3.20 and c = 7.82 Å before straining) is laid with its (001) face on Si(110), and its [0 1 0] direction along the semiconductor's [1 −1 1]. The semiconductor has r²SCAN's own lattice, and the contact is strained to fit it, by −1.8% along that direction and +4.1% across it. That leaves it under a mean tension of 3.4 GPa, which a relaxed film lacks. That stress lowers a dopant's energy inside the contact by about 0.11 eV for each 5 Å³ that it adds, and does the opposite for one that shrinks the crystal. This orientation was picked because it fits a small cell, and needn't be the one in which a real film grows. The Si ends in a plane of 4 Si (a whole one has 6). The next plane has 3 Si, and the one over it 6 Mo. The bonds from the semiconductor to the contact, up to 1.2 times the sum of the covalent radii, are 12 Si–Mo of 2.51 to 2.69 Å and 6 Si–Si of 2.34 to 2.65 Å. The slab has 29 Å of the semiconductor under 16 Å of the contact. The contact's far face is held on the strained crystal's sites, and is bare. Hydrogen closes every bond of the semiconductor's far face. The learned potential PET-MAD searched over where each crystal ends and how the two lie, with single atoms of Mo and Si added or removed, and r²SCAN relaxed 5 of its lowest structures. The lowest of those was taken. Short anneals with that potential then found no lower arrangement of the same atoms. The search may have missed a lower structure, and kept only abrupt ones, so any mixing or further reaction of the two crystals is left out. The structure wasn't compared with a measured one.", "definitions": "The segregation energy is that of the cell with Cl on the lowest site found at the interface, less that with it on the lowest found in one side's interior, both as an interstitial. It is negative where the dopant prefers the interface, which reaches from about 3.3 Å under the boundary to 3.4 Å over it. The boundary is the height at which Si, below, meets MoSi₂. The energies in sites count from that lowest site at the interface. Every cell is neutral and has one dopant, so in an interior too the dopants form a sheet. Its carriers can pass to the other side, 1 to 2 nm away, so that reference isn't a bulk crystal's at a set Fermi level. The shift is the doped cell's barrier for electrons less the clean cell's, from the electrostatic potential at the deep atoms of each side, so that it includes any band bending in the first 1 to 2 nm. The barrier for holes changes by as much the other way. A barrier lies between the Fermi level and a band edge of bulk Si, and is negative where the Fermi level is in that band. Cl was also tried in place of Mo or Si, with DFT only where the potential put that near the lowest. Sites that replace different atoms are compared at the chemical potentials that the crystals Si and MoSi₂ set.", "warnings": ["In r²SCAN the fit leaves MoSi₂ under a mean tension of 3.4 GPa, which can move a misfitting dopant's energy there by tenths of an eV from a relaxed film's.", "Some of these results are doubtful; see the notes after them."], "dopant_density_in_1e14_per_cm2": 1.59, "segregation_energy_eV": {"from the interior of Si": {"r2SCAN": -2.12, "HSE06": -2.19}, "from the interior of MoSi₂": {"r2SCAN": -6.79, "HSE06": -6.98}}, "electron_barrier_shift_eV": {"r2SCAN": -0.21, "HSE06": -0.24}, "lowest_site_at_the_interface": {"relaxed_in": "r2SCAN", "place": "the interface", "sort": "as an interstitial", "height_over_the_boundary_A": -1.6, "neighbours": "2 Si at 2.16 to 2.20 Å", "largest_move_of_another_atom_A": 0.7}, "partition_energy_eV": {"inside MoSi₂ less inside Si": {"r2SCAN": 4.68, "HSE06": 4.79}}, "barriers_eV": {"r2SCAN": {"clean": {"for electrons": 0.54, "for holes": 0.24}, "doped": {"for electrons": 0.33, "for holes": 0.45}}, "HSE06": {"clean": {"for electrons": 0.7, "for holes": 0.45}, "doped": {"for electrons": 0.46, "for holes": 0.69}}}, "at_a_lower_density_in_r2SCAN": {"dopant_density_in_1e14_per_cm2": 0.8, "segregation_energy_eV": {"from the interior of Si": -2.13, "from the interior of MoSi₂": -6.39}, "electron_barrier_shift_eV": -0.1, "neighbours_at_the_interface": "2 Si at 2.14 to 2.20 Å"}, "over_all_sorts_of_site_in_r2SCAN": {"lowest_sort": {"at the interface": "as an interstitial", "inside Si": "as an interstitial", "inside MoSi₂": "in place of Si"}, "segregation_energy_eV": {"from the interior of Si": -2.12, "from the interior of MoSi₂": -3.51}, "electron_barrier_shift_eV": -0.21}, "sites": [{"relaxed_in": "r2SCAN", "place": "the interior of Si", "sort": "as an interstitial", "height_over_the_boundary_A": -14.6, "neighbours": "2 Si at 2.18 to 2.19 Å", "largest_move_of_another_atom_A": 0.8, "counts_as_the_interface": false, "energy_eV": {"r2SCAN": 2.12, "HSE06": 2.19}, "raises_the_upper_ends_levels_against_the_lowers_by_eV": {"r2SCAN": 0.58}}, {"relaxed_in": "r2SCAN", "place": "the interface", "sort": "as an interstitial", "height_over_the_boundary_A": -2.7, "neighbours": "1 Si at 2.08 Å", "largest_move_of_another_atom_A": 1.6, "counts_as_the_interface": true, "energy_eV": {"r2SCAN": 0.11, "HSE06": 0.03}, "electron_barrier_shift_eV": {"r2SCAN": -0.23, "HSE06": -0.22}}, {"relaxed_in": "r2SCAN", "place": "the interface", "sort": "as an interstitial", "height_over_the_boundary_A": -1.6, "neighbours": "2 Si at 2.16 to 2.20 Å", "largest_move_of_another_atom_A": 0.7, "counts_as_the_interface": true, "energy_eV": {"r2SCAN": 0.0, "HSE06": 0.0}, "electron_barrier_shift_eV": {"r2SCAN": -0.21, "HSE06": -0.24}}, {"relaxed_in": "r2SCAN", "place": "the interface", "sort": "as an interstitial", "height_over_the_boundary_A": -0.9, "neighbours": "1 Si at 2.20 Å and 1 Mo at 2.57 Å", "largest_move_of_another_atom_A": 1.0, "counts_as_the_interface": true, "energy_eV": {"r2SCAN": 0.53}, "electron_barrier_shift_eV": {"r2SCAN": 0.01}}, {"relaxed_in": "r2SCAN", "place": "the interface", "sort": "as an interstitial", "height_over_the_boundary_A": 0.1, "neighbours": "2 Mo at 2.41 Å", "largest_move_of_another_atom_A": 1.0, "counts_as_the_interface": true, "energy_eV": {"r2SCAN": 0.69}, "electron_barrier_shift_eV": {"r2SCAN": -0.05}}, {"relaxed_in": "r2SCAN", "place": "the interior of MoSi₂", "sort": "in place of Si", "height_over_the_boundary_A": 7.9, "neighbours": "5 Mo at 2.60 to 2.63 Å", "replaces_atom": 141, "counts_as_the_interface": false, "energy_eV": {"r2SCAN": 3.51}}, {"relaxed_in": "r2SCAN", "place": "the interior of MoSi₂", "sort": "as an interstitial", "height_over_the_boundary_A": 10.2, "neighbours": "2 Si at 2.22 Å and 2 Mo at 2.24 Å", "largest_move_of_another_atom_A": 0.6, "counts_as_the_interface": false, "energy_eV": {"r2SCAN": 6.79, "HSE06": 6.98}}], "change_in_an_electrons_potential_energy": {"about": "In r²SCAN, with the dopant on that lowest site: the median over the other atoms in slices of 4 Å, against the deep atoms of Si.", "height_over_the_boundary_A": [-29, -26, -22, -19, -15, -10, -6, -2, 2, 6, 11, 14], "eV": [0.0, 0.0, 0.0, 0.0, 0.0, -0.01, -0.02, 0.0, 0.17, 0.2, 0.21, 0.22]}, "structures": {"about": "Cartesian positions in Å, both relaxed in r²SCAN. The doped one has the lowest site at the interface, and began from PET-MAD's relaxed structure. Atoms count from 1.", "cell": [[3.8496, 5.4442, 0.0], [-7.6993, 5.4442, 0.0], [0.0, 0.0, 59.1566]], "boundary_z": 36.88, "held_atoms": [1, 2, 3, 4, 13, 14, 15, 16, 25, 26, 27, 28, 37, 38, 39, 40, 41, 42, 139, 140, 146, 147, 153, 154, 160, 161, 167, 168, 174, 175], "clean": ["Si -1.929 8.173 7.717", "Si -3.854 4.068 7.717", "Si -3.854 5.441 9.626", "Si -1.930 6.800 9.626", "Si -1.930 8.162 11.548", "Si -3.855 4.079 11.548", "Si -3.855 5.440 13.472", "Si -1.930 6.802 13.472", "Si -1.931 8.162 15.397", "Si -3.856 4.079 15.397", "Si -3.856 5.440 17.321", "Si -1.931 6.801 17.321", "Si 1.920 2.729 7.718", "Si -3.854 9.513 7.718", "Si 3.845 5.441 9.627", "Si -5.779 6.801 9.627", "Si 1.920 2.718 11.550", "Si -3.855 9.524 11.550", "Si 3.844 5.440 13.474", "Si -5.780 6.802 13.475", "Si 1.919 2.718 15.400", "Si -3.855 9.524 15.400", "Si 3.843 5.440 17.326", "Si -5.781 6.802 17.327", "Si -1.929 2.729 7.718", "Si -0.005 4.069 7.718", "Si -0.005 5.441 9.627", "Si 1.920 6.801 9.627", "Si -1.930 2.718 11.550", "Si -0.005 4.079 11.550", "Si -0.006 5.440 13.475", "Si 1.919 6.802 13.474", "Si -1.931 2.718 15.400", "Si -0.006 4.079 15.400", "Si -0.007 5.439 17.327", "Si 1.918 6.801 17.326", "H -1.929 7.306 6.500", "H -3.854 4.936 6.500", "H -5.779 7.306 6.501", "H -3.854 10.380 6.501", "H -1.928 1.861 6.502", "H -0.005 4.937 6.502", "Si -1.932 8.162 19.245", "Si -3.857 4.079 19.245", "Si -3.857 5.440 21.168", "Si -1.932 6.801 21.168", "Si -1.932 8.162 23.090", "Si -3.858 4.078 23.090", "Si -3.858 5.441 25.010", "Si -1.933 6.800 25.010", "Si -1.932 8.163 26.928", "Si -3.859 4.078 26.928", "Si 1.918 2.718 19.253", "Si -3.856 9.524 19.252", "Si 3.843 5.441 21.178", "Si -5.781 6.803 21.180", "Si 1.918 2.720 23.109", "Si -3.856 9.526 23.105", "Si 3.845 5.444 25.032", "Si -5.779 6.807 25.038", "Si 1.922 2.727 26.969", "Si -3.851 9.534 26.961", "Si -1.932 2.717 19.252", "Si -0.007 4.079 19.253", "Si -0.008 5.438 21.181", "Si 1.917 6.800 21.178", "Si -1.934 2.715 23.105", "Si -0.009 4.077 23.109", "Si -0.011 5.434 25.038", "Si 1.914 6.797 25.032", "Si -1.941 2.706 26.961", "Si -0.015 4.069 26.969", "Si -3.862 5.448 28.839", "Si -1.931 6.793 28.839", "Si -1.930 8.166 30.740", "Si -3.863 4.074 30.740", "Si -3.856 5.453 32.639", "Si -1.938 6.787 32.639", "Si -1.979 8.250 34.465", "Si -3.817 3.989 34.465", "Si -0.974 8.842 37.241", "Si -2.158 7.004 36.428", "Si 0.004 0.014 28.887", "Si -5.772 6.827 28.908", "Si 1.944 2.757 30.845", "Si -3.827 9.559 30.819", "Si 0.040 0.091 32.716", "Si -5.726 6.874 32.796", "Si 2.008 2.859 34.716", "Si -3.801 9.745 34.688", "Si -5.414 7.836 37.021", "Si -0.020 5.413 28.908", "Si 1.903 6.782 28.887", "Si -1.967 2.681 30.819", "Si -0.039 4.039 30.845", "Si -0.069 5.366 32.796", "Si 1.865 6.705 32.716", "Si -1.995 2.494 34.688", "Si -0.105 3.936 34.716", "Si -0.383 4.403 37.021", "Si -2.190 1.627 36.955", "Mo -5.230 5.653 38.334", "Si -5.141 5.675 40.923", "Si -2.899 6.119 39.509", "Mo -3.545 10.658 42.209", "Si -5.149 5.666 43.488", "Mo -2.556 3.829 38.359", "Si -2.568 3.867 40.921", "Si -0.334 4.302 39.590", "Mo -0.974 8.842 42.215", "Si -2.575 3.848 43.487", "Mo -0.003 2.035 38.322", "Si -0.007 2.038 40.911", "Si -5.464 7.937 39.590", "Mo 1.596 7.025 42.209", "Si -0.013 2.033 43.492", "Mo -3.242 8.410 38.359", "Si -3.230 8.372 40.921", "Si -0.974 8.842 39.658", "Mo -5.474 7.936 42.212", "Si -3.223 8.391 43.487", "Mo -0.568 6.586 38.334", "Si -0.657 6.564 40.923", "Si -2.225 1.585 39.587", "Mo -2.899 6.119 42.192", "Si -0.650 6.572 43.488", "Mo 1.905 4.759 38.322", "Si 1.908 4.757 40.911", "Si -3.573 10.654 39.587", "Mo -0.325 4.303 42.212", "Si 1.914 4.761 43.492", "Si -3.639 5.235 36.429", "Si -3.608 10.611 36.955", "Si -3.542 10.656 44.826", "Mo 1.913 4.758 46.110", "Si 1.913 4.757 48.728", "Si -3.541 10.656 47.395", "Mo -0.332 4.304 50.020", "Si -0.333 4.304 52.657", "Si 1.913 4.757 51.324", "Si -0.974 8.841 44.827", "Mo -3.220 8.387 46.106", "Si -3.220 8.387 48.728", "Si -0.974 8.841 47.394", "Mo -5.466 7.933 50.020", "Si -5.466 7.933 52.657", "Si -3.220 8.387 51.324", "Si 1.593 7.026 44.826", "Mo -0.654 6.573 46.106", "Si -0.654 6.573 48.728", "Si 1.592 7.026 47.395", "Mo -2.899 6.119 50.019", "Si -2.899 6.118 52.657", "Si -0.653 6.572 51.324", "Si -5.467 7.934 44.827", "Mo -0.012 2.036 46.110", "Si -0.012 2.036 48.728", "Si -5.465 7.934 47.395", "Mo 1.592 7.025 50.021", "Si 1.592 7.026 52.657", "Si -0.012 2.035 51.324", "Si -2.899 6.119 44.822", "Mo -5.144 5.665 46.106", "Si -5.145 5.665 48.728", "Si -2.899 6.119 47.393", "Mo -3.541 10.656 50.021", "Si -3.541 10.655 52.657", "Si -5.145 5.665 51.324", "Si -0.331 4.304 44.827", "Mo -2.578 3.851 46.106", "Si -2.578 3.850 48.728", "Si -0.333 4.304 47.395", "Mo -0.974 8.841 50.018", "Si -0.974 8.841 52.657", "Si -2.578 3.850 51.324"], "doped": ["Si -1.929 8.173 7.447", "Si -3.854 4.068 7.447", "Si -3.854 5.441 9.355", "Si -1.930 6.800 9.355", "Si -1.933 8.151 11.282", "Si -3.859 4.068 11.276", "Si -3.862 5.415 13.206", "Si -1.937 6.777 13.202", "Si -1.940 8.125 15.131", "Si -3.865 4.043 15.127", "Si -3.869 5.391 17.057", "Si -1.943 6.752 17.052", "Si 1.920 2.729 7.448", "Si -3.854 9.513 7.448", "Si 3.845 5.441 9.357", "Si -5.779 6.801 9.357", "Si 1.916 2.707 11.284", "Si -3.858 9.512 11.276", "Si 3.837 5.416 13.204", "Si -5.787 6.777 13.203", "Si 1.909 2.681 15.133", "Si -3.865 9.487 15.124", "Si 3.830 5.391 17.052", "Si -5.794 6.753 17.054", "Si -1.929 2.729 7.448", "Si -0.005 4.069 7.448", "Si -0.005 5.441 9.357", "Si 1.920 6.801 9.357", "Si -1.934 2.707 11.284", "Si -0.009 4.068 11.278", "Si -0.012 5.415 13.208", "Si 1.913 6.777 13.204", "Si -1.941 2.681 15.135", "Si -0.016 4.043 15.131", "Si -0.019 5.390 17.063", "Si 1.905 6.753 17.058", "H -1.929 7.306 6.230", "H -3.854 4.936 6.230", "H -5.779 7.306 6.231", "H -3.854 10.380 6.231", "H -1.928 1.861 6.232", "H -0.005 4.937 6.232", "Si -1.947 8.101 18.981", "Si -3.872 4.019 18.978", "Si -3.876 5.367 20.908", "Si -1.950 6.727 20.902", "Si -1.953 8.076 22.830", "Si -3.879 3.995 22.829", "Si -3.882 5.343 24.758", "Si -1.955 6.701 24.750", "Si -1.957 8.050 26.674", "Si -3.886 3.973 26.679", "Si 1.902 2.657 18.985", "Si -3.872 9.462 18.970", "Si 3.823 5.367 20.895", "Si -5.801 6.728 20.907", "Si 1.896 2.633 22.839", "Si -3.878 9.438 22.808", "Si 3.817 5.347 24.725", "Si -5.807 6.706 24.763", "Si 1.892 2.612 26.698", "Si -3.882 9.414 26.625", "Si -1.948 2.656 18.990", "Si -0.023 4.018 18.987", "Si -0.026 5.364 20.921", "Si 1.898 6.728 20.914", "Si -1.957 2.630 22.850", "Si -0.030 3.992 22.848", "Si -0.035 5.334 24.786", "Si 1.888 6.703 24.777", "Si -1.970 2.601 26.720", "Si -0.040 3.962 26.721", "Si -3.888 5.322 28.606", "Si -1.955 6.672 28.592", "Si -1.951 8.028 30.502", "Si -3.895 3.955 30.524", "Si -3.886 5.312 32.449", "Si -1.950 6.629 32.409", "Si -1.924 8.040 34.267", "Si -3.859 3.936 34.355", "Si -0.985 8.873 37.218", "Si -2.208 7.062 36.367", "Si -0.038 -0.105 28.519", "Si -5.808 6.689 28.629", "Si 1.895 2.601 30.578", "Si -3.876 9.390 30.382", "Si -0.034 -0.066 32.205", "Si -5.781 6.716 32.549", "Si 1.892 2.672 34.559", "Si -3.883 9.239 33.884", "Si -5.409 7.805 36.953", "Si -0.045 5.292 28.673", "Si 1.871 6.675 28.654", "Si -1.995 2.562 30.616", "Si -0.059 3.918 30.624", "Si -0.074 5.227 32.598", "Si 1.832 6.620 32.558", "Si -2.035 2.431 34.587", "Si -0.151 3.891 34.614", "Si -0.370 4.431 36.969", "Si -2.229 1.681 36.941", "Mo -5.171 5.689 38.359", "Si -5.120 5.710 40.929", "Si -2.880 6.147 39.503", "Mo -3.540 10.681 42.217", "Si -5.141 5.692 43.488", "Mo -2.544 3.856 38.324", "Si -2.563 3.892 40.916", "Si -0.341 4.359 39.582", "Mo -0.971 8.866 42.207", "Si -2.573 3.872 43.485", "Mo 0.004 2.101 38.352", "Si -0.007 2.086 40.920", "Si -5.465 7.969 39.585", "Mo 1.597 7.054 42.209", "Si -0.009 2.062 43.492", "Mo -3.261 8.444 38.314", "Si -3.224 8.394 40.918", "Si -0.953 8.865 39.640", "Mo -5.463 7.967 42.215", "Si -3.218 8.411 43.488", "Mo -0.592 6.625 38.294", "Si -0.650 6.595 40.913", "Si -2.245 1.619 39.579", "Mo -2.890 6.147 42.187", "Si -0.645 6.597 43.486", "Mo 1.899 4.788 38.327", "Si 1.902 4.786 40.912", "Si -3.533 10.705 39.686", "Mo -0.326 4.333 42.209", "Si 1.917 4.784 43.493", "Si -3.637 5.195 36.349", "Si -3.560 10.717 37.297", "Si -3.539 10.677 44.832", "Mo 1.915 4.776 46.110", "Si 1.914 4.767 48.728", "Si -3.538 10.670 47.396", "Mo -0.332 4.311 50.019", "Si -0.333 4.304 52.657", "Si 1.913 4.757 51.324", "Si -0.971 8.861 44.826", "Mo -3.216 8.404 46.105", "Si -3.218 8.396 48.728", "Si -0.972 8.855 47.394", "Mo -5.465 7.940 50.019", "Si -5.466 7.933 52.657", "Si -3.220 8.387 51.324", "Si 1.596 7.047 44.825", "Mo -0.652 6.590 46.104", "Si -0.652 6.582 48.728", "Si 1.594 7.040 47.394", "Mo -2.898 6.125 50.019", "Si -2.899 6.118 52.657", "Si -0.653 6.572 51.324", "Si -5.464 7.955 44.826", "Mo -0.010 2.053 46.110", "Si -0.011 2.045 48.728", "Si -5.463 7.948 47.395", "Mo 1.593 7.032 50.020", "Si 1.592 7.026 52.657", "Si -0.012 2.035 51.324", "Si -2.895 6.139 44.822", "Mo -5.141 5.682 46.105", "Si -5.143 5.674 48.728", "Si -2.897 6.133 47.393", "Mo -3.540 10.662 50.020", "Si -3.541 10.655 52.657", "Si -5.145 5.665 51.324", "Si -0.329 4.324 44.827", "Mo -2.576 3.869 46.104", "Si -2.577 3.859 48.728", "Si -0.331 4.318 47.395", "Mo -0.973 8.848 50.018", "Si -0.974 8.841 52.657", "Si -2.578 3.850 51.324", "Cl 4.135 5.560 35.160"]}, "notes_on_the_results": {"warnings": ["Inside MoSi₂, r²SCAN puts Cl 3.29 eV lower in place of Si, so the main value from there isn't counted from its lowest site.", "In r²SCAN the segregation energy from MoSi₂ changes by +0.40 eV at the lower density, so the main value isn't a lone dopant's."]}, "run_times": ["r²SCAN relaxation in our DFT code, 52 runs (175 to 351 atoms): 157 to 892 s each on 16 vCPUs (AMD EPYC, Intel Xeon).", "search of the dopant's sites with the learned potential PET-MAD (175 atoms): 539 s on 16 vCPUs (Intel Xeon).", "r²SCAN single point in our DFT code, 21 runs (2 to 176 atoms): 3 to 717 s each on 16 vCPUs (AMD EPYC, Intel Xeon).", "run in our DFT code that needed a larger machine, 3 runs (176 atoms): 828 to 1,448 s each on 16 vCPUs (AMD EPYC, Intel Xeon).", "r²SCAN relaxation in our DFT code, 3 runs (176 atoms): 739 to 999 s each on 32 vCPUs (AMD EPYC).", "HSE06 single point in our DFT code, 10 runs (175 to 176 atoms): 222 to 449 s each on 32 vCPUs (AMD EPYC).", "r²SCAN single point in our DFT code, 4 runs (350 to 351 atoms): 245 to 474 s each on 32 vCPUs (AMD EPYC).", "r²SCAN band edges of a bulk crystal in our DFT code, 2 runs (2 atoms): 5 s each on 16 vCPUs (AMD EPYC).", "HSE06 band edges of a bulk crystal in our DFT code (2 atoms): 7 s on 16 vCPUs (AMD EPYC)."]}